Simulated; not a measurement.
{"formula": "As2SeS2", "space_group": "P2_1/c", "property": "point defect", "of": {"defect": "Ge on As's site", "site": ["As", "4e", 0.288, 0.673, 0.9832]}, "method": {"name": "DD-RSH-CAM supercell at one k-point, with the atoms held where r²SCAN+rVV10 left them after a search in PBEsol, and corrected for its size", "program": "VASP 6.6.1, with our DFT code for the band gap and the permittivities, and pydefect 0.10.1 for the correction", "known_error": "Seventeen donors' levels were 0.19 eV from measured ones on average, but the six deeper than 0.1 eV were 0.4 off and the worst 1.7."}, "notes": ["VASP then ran DD-RSH-CAM on four of the defect's structures and on the perfect cell, with the atoms held. Those are the states that were stable in r²SCAN or might become so, and the hybrid hasn't tested any other charge. The valence-band top is the perfect cell's highest level, moved by r²SCAN's step from its k-point to the true top, and the gap of 2.0 eV is DD-RSH-CAM's by our DFT code. DD-RSH-CAM's share of exact exchange falls from 100% at short range to 12% at long range, which is the inverse of the crystal's electronic permittivity, and is half way between at 0.4 Å.", "Only the nearest neighbours are listed, so longer bonds may be left out.", "The remaining notes are on the crystal's structure and ground state.", "The gap in r²SCAN+rVV10 is typically 20 to 30% too narrow, by our tests."], "caution": "Some of these results are doubtful; see the notes after them.", "structure": {"cell": {"a": 4.483, "b": 9.459, "c": 11.922, "beta": 107.48}, "sites": [["As", "4e", 0.053, 0.1288, 0.2786], ["As", "4e", 0.288, 0.673, 0.9832], ["Se", "4e", 0.1803, 0.0825, 0.6633], ["S", "4e", 0.0603, 0.7044, 0.5987], ["S", "4e", 0.3688, 0.6313, 0.3831]], "relaxed_in": "r²SCAN+rVV10", "starting_structure": "a calculated one from the Materials Project"}, "values": {"host_band_gap_eV": 1.96, "stable_charges": [1, 0, -1], "transition_levels": [{"charges": "+1/0", "above_valence_band_eV": 0.55, "below_conduction_band_eV": 1.4}, {"charges": "0/-1", "above_valence_band_eV": 0.92, "below_conduction_band_eV": 1.04}]}, "ground_state": {"method": "r²SCAN+rVV10", "program": "our DFT code", "energy_above_hull_meV_per_atom": 20, "magnetic_order": "none"}, "notes_on_the_results": {"notes": ["Charges from +1 to −1 were calculated, in a supercell of 60 atoms whose images lie 9.5 Å apart. There, at one mean-value k-point, away from Γ, VASP relaxed ten defect structures with PBEsol, and then, with r²SCAN+rVV10, the best at each charge that the defect held. A relaxation stops, often at its first step in the second functional, once it is predicted to gain under 4 meV more in the first or 8 meV in the second, and that gain is counted. One that runs out of steps may have up to 50 meV left. The size correction (after Kumagai and Oba) uses a static permittivity of 7.8 to 15.4 by axis. Of two sites it is on the one that is lowest at a charge of −1, by 0.08 eV in PBEsol. Its other charges were started only there, and on another site its levels may differ.", "As the Fermi level rises through the gap, the defect's charge goes from +1 to 0, then −1. (+1/0) lies 0.55 eV above the valence-band top and 1.40 eV below the conduction-band bottom. (0/−1) lies 0.92 eV above the valence-band top and 1.04 eV below the conduction-band bottom.", "Counting from the valence-band top, the study from r²SCAN+rVV10's energies, in HSE06's gap of 1.8 eV, has (+1/0) at 0.34 eV; (0/−1) at 0.73 eV. That puts (+1/0) 1.45 eV and (0/−1) 1.07 eV below HSE06's conduction-band bottom.", "At a charge of −1, it has 2 S at 2.36 to 2.38 Å and 1 Se at 2.55 Å, where As had 2 S at 2.26 to 2.29 Å and 1 Se at 2.45 Å. At a charge of 0, with one unpaired electron and 68% of the atoms' spin on one Ge, one S and one Se, it has 2 S at 2.26 to 2.29 Å and 1 Se at 2.43 Å, where As had 2 S at 2.26 to 2.29 Å and 1 Se at 2.45 Å. At a charge of +1, it has 2 S at 2.20 to 2.26 Å and 2 Se at 2.37 to 2.54 Å, where As had 2 S at 2.26 to 2.29 Å and 1 Se at 2.45 Å, and lies 0.8 Å off the site, and one Se atom has moved 0.8 Å towards the defect's site.", "The remaining notes are on the crystal's structure and ground state.", "The crystal's relaxation moved far from the starting structure.", "The crystal lies 20 meV per atom above another structure of this formula, one from our own calculations in space group P2_1/c too but with its atoms arranged differently."]}, "run_times": {"this_property": ["Our DFT code, r²SCAN DFPT permittivity and Born charges with their ground state (20 atoms, 48 k-points, further k-points of its own for the field's response): 2.2 min on 16 vCPUs (AMD EPYC).", "Our DFT code, RPA@r²SCAN dielectric matrix at one q-point with its ground state (20 atoms, 2 k-points, 2,011 empty bands, 150 eV screening cutoff): 1.9 min on 16 vCPUs (AMD EPYC).", "Our DFT code, DD-RSH-CAM single point (20 atoms, 45 k-points): 5.2 min on 32 vCPUs (AMD EPYC).", "Our DFT code, DD-RSH-CAM's screened stand-in single point with band energies (20 atoms, 45 k-points, bands at 2 k-points): 4.5 min on 32 vCPUs (AMD EPYC).", "Our DFT code, r²SCAN single point (20 atoms, 20 k-points): 13 s on 4 vCPUs (AMD EPYC).", "Our DFT code, r²SCAN single point (20 atoms, 84 k-points): 14 s on 16 vCPUs (AMD EPYC).", "Our DFT code, r²SCAN single point with band energies, 2 runs (20 atoms, 20 k-points): 9 s (bands at 19 k-points) and 15 s (bands at 63 k-points) on 16 vCPUs (AMD EPYC).", "Our DFT code, HSE06 single point with band energies (20 atoms, 45 k-points, bands at 2 k-points): 3.9 min on 32 vCPUs (AMD EPYC).", "Our DFT code, r²SCAN single point with band energies (20 atoms, 48 k-points, bands at 4 k-points): 9 s on 16 vCPUs (AMD EPYC).", "Our DFT code, r²SCAN DFPT Γ-point phonons, permittivity and Born charges with their ground state (20 atoms, 48 k-points, further k-points of its own for the field's response): 2.5 min on 16 vCPUs (AMD EPYC).", "pydefect, finite-size charge corrections, 18 runs: 2 to 4 s each on 4 vCPUs, summing to 48 s.", "Its runs, timed or not, include those on the perfect crystal, and the semilocal search for the defect's structures."]}}